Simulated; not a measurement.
{"formula": "Cu2WTe4", "space_group": "I-42m", "property": "electric field gradients and quadrupole couplings", "method": {"name": "r²SCAN+rVV10", "program": "dft", "known_error": "In our tests on 74 crystals, 83 quadrupole couplings of various elements lay typically 10% from the measured ones, and within 25% four times in five, though small ones can be far off."}, "notes": ["The gradients are for atoms at rest. Vzz is the tensor's principal value of largest size. A coupling is the size of eQVzz/h, for the isotope's tabulated quadrupole moment Q (Stone, IAEA, INDC(NDS)-0833, 2021).", "Spin–orbit coupling is left out, which can move the gradients at and beside W and Te. In our tests it moved some heavy elements' by next to nothing, and Bi's in Bi₂Se₃ by over half.", "We haven't compared a gradient at W with measurement, so the known error doesn't cover it.", "The remaining notes are on the crystal's structure and ground state.", "r²SCAN+rVV10 puts Cu's and Ag's filled d levels too high, so such a compound's gap is typically 0.6 to 1.1 eV too narrow, and can close.", "With spin–orbit coupling a gap in r²SCAN+rVV10 is usually too narrow, so it needn't be nearer the real one than the gap without."], "caution": "Some of these results are doubtful; see the notes after them.", "values": {"sites": {"Cu": {"Vzz_1e21_V_per_m2": -1.64, "asymmetry": 0.98, "isotope": "63Cu", "quadrupole_coupling_size_MHz": 8.71, "highest_NQR_line_MHz": 5.0}, "W": {"Vzz_1e21_V_per_m2": 0.99, "asymmetry": 0.0}, "Te": {"Vzz_1e21_V_per_m2": 10.2, "asymmetry": 0.95}}}, "structure": {"cell": {"a": 5.728, "c": 11.866}, "sites": [["Cu", "4c", 0, 0.5, 0], ["W", "2a", 0, 0, 0], ["Te", "8i", 0.2509, 0.2509, 0.1326]], "relaxed_in": "r²SCAN+rVV10", "starting_structure": "a calculated one from the Alexandria database"}, "ground_state": {"method": "r²SCAN+rVV10", "program": "dft", "energy_above_hull_meV_per_atom": 34, "magnetic_order": "none"}, "notes_on_the_results": {"notes": ["By Löwdin's projections, Cu's d orbitals hold 9.73 electrons, and dxy + dx²−y² − (dxz + dyz)/2 − dz² is +0.03, with z along the axis of Vzz. These counts move charge from anions to cations, so they compare only between sites with like neighbours, and to about 0.03 electron. A positive imbalance makes Vzz more positive, but uneven p orbitals, which aren't counted, often outweigh it.", "Where the asymmetry is near 1, Vzz's sign and axis say little.", "The remaining notes are on the crystal's structure and ground state.", "An estimate puts this formula's other structure higher. It rests on a stored DFT result in the DFT code's r²SCAN+rVV10."]}, "run_times": {"this_property": ["r²SCAN+rVV10 single point with electric field gradients (7 atoms, 200 k-points): 28 s on 4 vCPUs (AMD EPYC).", "r²SCAN+rVV10 single point (7 atoms, 200 k-points): 27 s on 4 vCPUs (AMD EPYC).", "Together these used 3.7 vCPU-minutes."]}}